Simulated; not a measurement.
{"subject": "Segregation of Si in place of Al to the Σ5 (310)[001] symmetric tilt boundary of CuAl2 (θ phase)", "series": ["Guests in place of Al at the Σ5 (310)[001] symmetric tilt boundary of CuAl2 (θ phase), in which the guest changes", "Si in place of Al at the grain boundaries of CuAl2 (θ phase), in which the boundary changes"], "method": "Plane-wave PAW r²SCAN, at a cutoff of 450 eV, with no spin–orbit coupling, zero-point energy or entropy. The periodic cell has 168 sites and one guest for every 0.91 nm² of the boundary, 9.6 Å from its images. Its size is fixed, and its second boundary, whose atoms are held, is 13.4 Å away. The learned potential PET-MAD proposed forms at the boundary from 66 starts. r²SCAN relaxed 8 of those forms, mostly the likeliest to be lowest. The perfect crystal, in a cell of 96 sites, was searched likewise. Throughout, the perfect crystal included, the guest replaces one Al atom. It may prefer another sort of site, which isn't compared here. A guest beside a vacancy wasn't tried, and a large one may lie lower there. Relaxations ran to 0.015 eV/Å, looser than the program's default, on 4 k-points with a Gaussian smearing of 0.25 eV. Each energy is a single point on 23 k-points, at a smearing of 0.15 eV, with a search for lower electronic states, extrapolated to no smearing. In those the program solves a few k-points and interpolates to the rest, which isn't its default, and the search's trials take a coarser mesh. The other cells' meshes are about as dense. The other methods are such single points on r²SCAN's lowest structures, scaled to their own volume of CuAl2: PBEsol (360 eV, lengths × 1.0011) and RPBE (360 eV, lengths × 1.0199). Neighbours are an element's atoms up to 1.25 times as far as its nearest. A segregation energy is a form's energy less that of the guest's lowest form in the perfect crystal, so a negative one means that the boundary binds it. Whether the guest would dissolve or precipitate isn't tested.", "known_errors": "In our tests on 6 cases in conducting compounds, twice the area moved the lowest segregation energy by 0.03 eV on average (3% of the mean size, and at most 0.05 eV), and the change in the work of separation by 0.02 eV on average (2% of the mean size, and at most 0.03 eV). Harder searches on other potentials found a form over 0.05 eV lower, in the bulk or at the boundary, in 1 of 20 random cases, and on the faces in 1 of 20. The wider cells were of NiAl, RuAl and TiN, the searches were in those, ZrN and TaN, and neither had a silicide or an antisite.", "lab_check": "Too few measurements could be compared to pass or fail our segregation energies in conducting compounds. Against the only one, a loosely measured free energy in NiAl, r²SCAN bound the guest too strongly, by 438% of the measured size.", "clean_boundary": {"method": "r²SCAN", "crystal": "θ phase", "sigma": 5, "disorientation_deg": 36.87, "energy_J_m2": 0.273, "excess_volume_A": 0.07, "work_of_separation_J_m2": 2.49, "roomiest_hole_radius_A": 1.96, "roomiest_hole_radius_in_the_bulk_A": 1.85, "repeat_in_coincidence_cells": 1, "found_by": "A search of 829 trials on interatomic potentials, ranked by the learned PET-MAD, varied the grains' slide, the boundary's number of atoms and its repeat, at the crystal's composition. r²SCAN relaxed the lowest candidates, and this is the lowest of those that ended soundly, or the simplest that ties with it."}, "in_the_perfect_crystal": [{"form": "in place of Al", "r²SCAN": {"site_without_the_guest": {"neighbours": "4 Cu at a mean 2.56 Å and 11 Al at a mean 3.04 Å", "Voronoi_volume_A3": 15.6}, "guest_to_neighbours_A": {"Cu": [2.51, 2.51, 2.51, 2.52], "Al": [2.57, 2.82, 2.82, 3.11, 3.11, 3.11, 3.11, 3.21]}, "guest_Voronoi_volume_A3": 15.1, "largest_move_of_the_host_A": 0.14, "guest_Bader_charge_e": -0.69}}], "at_the_boundary": [{"form": "in place of Al, on the plane", "such_places_per_nm2": 2.2, "r²SCAN": {"site_without_the_guest": {"neighbours": "2 Cu at a mean 2.54 Å and 11 Al at a mean 2.90 Å", "Voronoi_volume_A3": 15.5}, "guest_to_neighbours_A": {"Cu": [2.45, 2.45], "Al": [2.54, 2.54, 2.84, 2.84, 2.85, 2.85, 2.95, 2.95, 3.09, 3.12]}, "guest_Voronoi_volume_A3": 14.9, "largest_move_of_the_host_A": 0.31, "guest_Bader_charge_e": -1.4, "segregation_energy_eV": -0.22}}, {"form": "in place of Al, on the plane (the tightest site)", "such_places_per_nm2": 2.2, "r²SCAN": {"site_without_the_guest": {"neighbours": "4 Cu at a mean 2.38 Å and 9 Al at a mean 2.93 Å", "Voronoi_volume_A3": 13.7}, "guest_off_that_site_A": 0.38, "guest_to_neighbours_A": {"Cu": [2.39, 2.39, 2.39, 2.39], "Al": [2.56, 2.57, 2.68, 2.69, 2.69]}, "guest_Voronoi_volume_A3": 13.2, "largest_move_of_the_host_A": 0.13, "guest_Bader_charge_e": -1.17, "segregation_energy_eV": -0.12}}, {"form": "in place of Al, 3.5 Å from the plane", "such_places_per_nm2": 4.39, "r²SCAN": {"site_without_the_guest": {"neighbours": "4 Cu at a mean 2.53 Å and 10 Al at a mean 3.03 Å", "Voronoi_volume_A3": 15.6}, "guest_to_neighbours_A": {"Cu": [2.47, 2.48, 2.49, 2.49], "Al": [2.57, 2.82, 2.83, 3.09, 3.1, 3.15, 3.17, 3.17, 3.19]}, "guest_Voronoi_volume_A3": 15.1, "largest_move_of_the_host_A": 0.16, "guest_Bader_charge_e": -0.66, "segregation_energy_eV": -0.04}}, {"form": "in place of Al, 2.3 Å from the plane", "such_places_per_nm2": 4.39, "r²SCAN": {"site_without_the_guest": {"neighbours": "4 Cu at a mean 2.53 Å and 9 Al at a mean 2.99 Å", "Voronoi_volume_A3": 15.4}, "guest_to_neighbours_A": {"Cu": [2.48, 2.48, 2.49, 2.49], "Al": [2.55, 2.79, 2.79, 2.82, 3.12, 3.14, 3.17, 3.18]}, "guest_Voronoi_volume_A3": 15.0, "largest_move_of_the_host_A": 0.11, "guest_Bader_charge_e": -0.76, "segregation_energy_eV": 0.02}}, {"form": "in place of Al, 2.2 Å from the plane", "such_places_per_nm2": 4.39, "r²SCAN": {"site_without_the_guest": {"neighbours": "4 Cu at a mean 2.56 Å and 10 Al at a mean 3.02 Å", "Voronoi_volume_A3": 15.7}, "guest_to_neighbours_A": {"Cu": [2.51, 2.51, 2.52, 2.53], "Al": [2.56, 2.86, 2.87, 2.98, 3.1, 3.11, 3.11, 3.12]}, "guest_Voronoi_volume_A3": 15.3, "largest_move_of_the_host_A": 0.13, "guest_Bader_charge_e": -0.66, "segregation_energy_eV": 0.07}}, {"form": "in place of Al, 0.6 Å from the plane (the roomiest site)", "such_places_per_nm2": 2.2, "r²SCAN": {"site_without_the_guest": {"neighbours": "7 Al at a mean 2.88 Å and 4 Cu at a mean 2.83 Å", "Voronoi_volume_A3": 17.2}, "guest_off_that_site_A": 0.65, "guest_to_neighbours_A": {"Cu": [2.54, 2.54], "Al": [2.55, 2.57, 2.57, 2.97, 2.97, 3.0, 3.07, 3.08, 3.11]}, "guest_Voronoi_volume_A3": 16.5, "largest_move_of_the_host_A": 0.29, "guest_Bader_charge_e": -1.22, "segregation_energy_eV": 0.09}}, {"form": "in place of Al, 1.6 Å from the plane", "such_places_per_nm2": 4.39, "r²SCAN": {"site_without_the_guest": {"neighbours": "4 Cu at a mean 2.53 Å and 11 Al at a mean 3.10 Å", "Voronoi_volume_A3": 16.0}, "guest_to_neighbours_A": {"Cu": [2.46, 2.48, 2.48, 2.48], "Al": [2.58, 3.03, 3.04, 3.08, 3.09, 3.11, 3.12]}, "guest_Voronoi_volume_A3": 15.6, "largest_move_of_the_host_A": 0.2, "guest_Bader_charge_e": -0.51, "segregation_energy_eV": 0.1}}], "lowest_form": {"segregation_energy_eV": {"r²SCAN": -0.22, "PBEsol": -0.21, "RPBE": -0.19}, "agreement": "The methods agree on the sign. In r²SCAN, PBEsol and RPBE the boundary binds the guest. They span 0.03 eV, or 14% of the largest."}, "cohesion": {"method": "The cell is parted at a cut whose work is within 3% of the least that was found for the clean boundary, by 13 Å of vacuum, with a dipole correction, and relaxed. The change in the work of separation is the guest's energy on the faces less that in its lowest form at the boundary (Rice and Wang's measure), so a positive one strengthens it and a negative one embrittles it. This is ideal brittle parting, with no plasticity, and it matters only as far as the guest gathers there. r²SCAN relaxed 6 of the potential's forms on the faces.", "lab_check": "Too few measurements could be compared to pass or fail our changes to cohesion in conducting compounds. r²SCAN had the right sign for 0 of 2 guests that mechanical tests find to strengthen NiAl's boundaries, or for 2 of 2 with the guest left where the cut finds it. No other compound was checked.", "with_the_guest_in_its_lowest_form_on_or_just_under_either_face": {"form": "in place of Al, 0.2 Å beneath the outermost plane of a face that ends in Al and Cu", "r²SCAN": {"site_without_the_guest": {"neighbours": "2 Cu at a mean 2.58 Å and 4 Al at a mean 2.70 Å"}, "guest_to_neighbours_A": {"Al": [2.5, 2.54, 2.54, 2.61], "Cu": [2.51, 2.52]}, "largest_move_of_the_host_A": 0.14, "guest_Bader_charge_e": -1.75, "change_in_work_function_eV": 0.0, "segregation_energy_eV": -0.48}, "change_in_work_of_separation_eV_per_guest": {"r²SCAN": -0.26, "PBEsol": -0.08, "RPBE": -0.22}, "at_this_coverage": {"r²SCAN": {"J_m2": -0.05, "percent_of_the_clean_work": -1.8}}, "agreement": "The methods agree on the sign. In r²SCAN, PBEsol and RPBE it lowers the work of separation of the boundary. They span 0.18 eV, or 69% of the largest."}, "with_the_guest_left_where_that_cut_finds_it": {"form": "in place of Al, 0.3 Å beneath the outermost plane of a face that ends in Al and Cu", "r²SCAN": {"site_without_the_guest": {"neighbours": "2 Cu at a mean 2.49 Å and 7 Al at a mean 2.95 Å"}, "guest_to_neighbours_A": {"Cu": [2.35, 2.36], "Al": [2.56, 2.59, 2.85, 2.85, 2.86]}, "largest_move_of_the_host_A": 0.27, "guest_Bader_charge_e": -0.93, "change_in_work_function_eV": -0.01, "segregation_energy_eV": -0.27}, "change_in_work_of_separation_eV_per_guest": {"r²SCAN": -0.05, "PBEsol": 0.05, "RPBE": -0.04}, "at_this_coverage": {"r²SCAN": {"J_m2": -0.01, "percent_of_the_clean_work": -0.4}}, "agreement": "In r²SCAN, PBEsol and RPBE the value is within 0.05 eV of zero."}}, "structure": {"about": "The lowest form at the boundary, relaxed in r²SCAN, in Å, from the guest outwards. The boundary is normal to z.", "cell": [[9.599, 0.0, 0.0], [-2.4, 9.489, 0.0], [0.0, 0.0, 26.702]], "atoms": "Si 0.00 0.00 0.00; Cu 1.20 -2.13 0.00; Cu -1.18 -2.15 0.00; Al 0.01 1.37 2.14; Al 0.01 1.37 -2.14; Al -2.37 -0.40 1.50; Al -2.37 -0.40 -1.50; Al 2.39 -0.39 1.49; Al 2.40 -0.39 -1.50; Al 0.01 -1.88 2.27; Al 0.01 -1.88 -2.27; Al -2.31 2.05 0.00; Al 2.34 2.06 0.00; Al 0.01 3.45 0.00; Cu -1.19 -0.19 3.76; Cu -1.18 -0.19 -3.77; Cu 1.21 -0.19 3.76; Cu 1.22 -0.19 -3.76; Cu -3.59 -2.15 0.00; Cu 3.61 -2.14 0.00; Cu -1.21 3.61 -2.01; Cu -1.22 3.61 2.00; Cu 1.24 3.61 -2.01; Cu 1.24 3.61 2.00; Al -0.02 -4.47 0.00; Al -2.39 -3.65 1.64; Al -2.39 -3.65 -1.65; Al 2.41 -3.64 1.65; Al 2.41 -3.64 -1.65; Al -4.78 0.10 0.00; Al -2.38 2.06 -3.61; Al -2.38 2.06 3.61; Al 2.40 2.06 3.60; Al 2.41 2.06 -3.61; Cu -3.58 -0.19 3.78; Cu -3.58 -0.19 -3.79; Cu 3.61 -0.19 3.78; Cu 3.61 -0.20 -3.78; Al -2.38 -2.42 4.08; Al -2.38 -2.43 -4.09; Al 2.42 -2.42 4.09; Al 2.41 -2.43 -4.09; Cu -3.56 3.64 -1.97; Cu -3.57 3.64 1.97; Cu 3.58 3.64 1.97; Cu 3.59 3.64 -1.97; Al -4.78 1.43 -2.30; Al -4.79 1.44 2.30; Al 0.01 -4.26 3.53; Al 0.02 -4.25 -3.54; Al 0.03 1.43 5.37; Al 0.03 1.43 -5.37; Al 4.81 -1.83 2.24; Al 4.81 -1.84 -2.24; Al -4.79 3.04 0.00; Al 0.01 -1.71 5.45; Al 0.02 -1.72 -5.46; Al 0.01 3.87 4.22; Al 0.02 3.87 -4.23; Al -2.37 0.08 6.04; Al -2.37 0.08 -6.04; Al 2.42 0.08 6.04; Al 2.42 0.08 -6.04; Al 4.83 -4.47 0.00; Cu -1.18 -3.96 5.74; Cu -1.18 -3.96 -5.74; Cu 1.22 -3.95 5.74; Cu 1.22 -3.95 -5.75; Al -2.37 3.29 6.00; Al -2.37 3.29 -6.00; Al 2.43 3.29 5.99; Al 2.43 3.28 -6.00; Al 4.81 -4.23 3.52; Al 4.82 -4.23 -3.52; Al -4.77 1.44 5.37; Al -4.77 1.43 -5.38; Al -4.79 3.87 -4.21; Al -4.79 3.87 4.21; Al 4.82 -1.71 5.46; Al 4.82 -1.72 -5.47; Cu -3.58 -3.95 5.73; Cu -3.58 -3.95 -5.74; Cu 3.62 -3.95 5.73; Cu 3.62 -3.96 -5.74; Cu -1.17 1.71 7.61; Cu -1.16 1.71 -7.62; Al 0.04 -0.53 7.87; Cu 1.24 1.71 7.61; Al 0.04 -0.53 -7.88; Cu 1.24 1.71 -7.61; Al -2.37 -2.32 7.29; Al -2.37 -2.32 -7.30; Al 2.43 -2.32 7.29; Al 2.43 -2.32 -7.30; Al 0.03 3.95 7.35; Al 0.03 3.95 -7.35; Cu -3.56 1.71 7.61; Cu -3.56 1.71 -7.62; Cu 3.63 1.71 7.61; Cu 3.63 1.71 -7.61; Al 0.03 -3.68 7.97; Al 0.03 -3.68 -7.98; Al 4.84 -0.53 7.88; Al 4.84 -0.53 -7.89; Al -2.36 0.19 9.27; Al -2.36 0.19 -9.27; Al 2.44 0.19 9.27; Al 2.44 0.19 -9.27; Al -4.77 3.95 7.35; Al -4.77 3.95 -7.35; Cu -1.16 -2.05 9.56; Cu -1.16 -2.05 -9.56; Cu 1.25 -2.05 9.55; Cu 1.24 -2.05 -9.56; Al -2.36 3.37 9.13; Al 4.83 -3.67 7.97; Al 4.83 -3.67 -7.97; Al -2.36 3.37 -9.14; Al 0.04 2.00 9.82; Al 0.04 1.99 -9.83; Al 2.44 3.38 9.13; Al 2.44 3.37 -9.14; Cu -3.55 -2.05 9.56; Cu -3.56 -2.05 -9.56; Cu 3.64 -2.04 9.56; Cu 3.63 -2.05 -9.56; Al -2.36 -4.31 9.73; Al -2.36 -4.31 -9.73; Al 2.44 -4.31 9.73; Al 2.44 -4.31 -9.74; Al -4.76 2.00 9.82; Al -4.76 2.00 -9.83; Al 0.05 -0.39 11.10; Al 0.04 -0.39 -11.11; Al 0.04 -3.66 11.07; Al 0.04 -3.66 -11.08; Cu -1.13 3.62 11.36; Cu -1.13 3.62 -11.37; Cu 1.22 3.62 11.36; Cu 1.22 3.62 -11.37; Al -2.36 1.43 11.71; Al -2.36 1.43 -11.71; Al 2.44 1.43 11.71; Al 2.44 1.43 -11.71; Al 4.85 -0.39 11.10; Al 4.84 -0.39 -11.11; Al -2.36 -1.81 11.83; Al -2.36 -1.81 -11.84; Al 2.44 -1.81 11.83; Al 2.44 -1.81 -11.84; Cu -3.58 3.62 11.36; Cu -3.58 3.62 -11.37; Cu 3.67 3.62 11.36; Cu 3.67 3.62 -11.37; Al 4.84 -3.66 11.07; Al 4.84 -3.66 -11.08; Cu -1.15 -0.06 13.35; Cu 1.24 -0.06 13.35; Al 0.04 2.27 13.35; Al 0.04 -2.31 13.35; Cu -3.56 -0.06 13.35; Cu 3.65 -0.06 13.35; Al -2.36 4.11 13.35; Al 2.44 4.11 13.35; Al -2.36 -4.23 13.35; Al 2.44 -4.23 13.35; Al -4.76 2.27 13.35; Al 4.84 -2.31 13.35"}, "run_times": ["relaxations with the learned potential PET-MAD, which propose the guest's sites, 3 runs (96 to 168 atoms): 100 to 357 s each on 16 vCPUs (AMD EPYC).", "r²SCAN relaxation, 20 runs (96 to 168 atoms): 78 to 1,022 s each on 8 vCPUs (AMD EPYC, Intel Xeon).", "r²SCAN single point, with a search for lower electronic states, in the DFT code, 2 runs (96 atoms): 360 to 375 s each on 8 vCPUs (AMD EPYC).", "PBEsol stresses of the perfect crystal, for its lattice, in the DFT code (6 atoms): 51 s on 16 vCPUs (AMD EPYC).", "PBEsol single point, with a search for lower electronic states, in the DFT code, 2 runs (96 atoms): 138 to 158 s each on 8 vCPUs (AMD EPYC).", "RPBE stresses of the perfect crystal, for its lattice, in the DFT code (6 atoms): 49 s on 16 vCPUs (AMD EPYC).", "RPBE single point, with a search for lower electronic states, in the DFT code, 2 runs (96 atoms): 108 to 138 s each on 8 vCPUs (AMD EPYC).", "r²SCAN single point, with a search for lower electronic states, in the DFT code, 11 runs (168 atoms): 446 to 2,478 s each on 16 vCPUs (AMD EPYC, Intel Xeon).", "PBEsol single point, with a search for lower electronic states, in the DFT code, 5 runs (168 atoms): 178 to 602 s each on 16 vCPUs (AMD EPYC, AMD EPYC 9R45, Intel Xeon).", "RPBE single point, with a search for lower electronic states, in the DFT code, 5 runs (168 atoms): 336 to 741 s each on 16 vCPUs (AMD EPYC, Intel Xeon, Intel Xeon 6975P-C)."]}